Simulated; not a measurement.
{"formula": "Cs2TlNiOF5", "space_group": "I4mm", "property": "Bader charges", "method": {"name": "r²SCAN+U (U = 2.4 eV on Ni), with Bader's analysis of the density", "program": "our DFT code", "known_error": "In our tests on over 100 crystals, our DFT code's and VASP's mean charges of an element differed by 0.01 e in the median, and by about 0.3 e at most, in perchlorates, where our DFT code's match a calculation with all the electrons."}, "notes": ["Sites are numbered by element in the order of the structure's list, and are given only where an element's atoms differ by 0.05 e or more.", "A Bader charge is not an oxidation state: in a salt it's usually smaller, and in an alloy it also counts how the atoms share the space.", "Our own script averages the atoms' charges, and gives any maximum of the density on a bond between two like atoms of a non-metal or metalloid to those atoms.", "The values leave out spin–orbit coupling.", "The remaining notes are on the crystal's structure and ground state.", "In our tests on five chlorides and bromides, the gap in r²SCAN with a U was up to 1.5 eV too narrow. We have tested no fluoride, whose gap may be several eV too narrow.", "r²SCAN+U can choose the wrong magnetic order, or give one to a crystal that really has none."], "values": {"mean_charges_e": {"Cs": 0.9, "Tl": 1.73, "Ni": 1.48, "O": -1.13, "F": -0.78}, "charges_of_unlike_sites_e": {"F1": -0.7, "F2": -0.79}, "mean_basin_volumes_Å3": {"Cs": 30.4, "Tl": 16.1, "Ni": 9.8, "O": 14.5, "F": 14.2}}, "structure": {"cell": {"a": 6.222, "c": 8.889}, "sites": [["Cs", "4b", 0, 0.5, 0], ["Tl", "2a", 0, 0, 0.2283], ["Ni", "2a", 0, 0, 0.7828], ["O", "2a", 0, 0, 0.0066], ["F", "2a", 0, 0, 0.4596], ["F", "8c", 0.2263, 0.2263, 0.7533]], "relaxed_in": "r²SCAN+U (U = 2.4 eV on Ni)", "starting_structure": "a calculated one from the Alexandria database"}, "ground_state": {"method": "r²SCAN+U", "program": "our DFT code", "energy_above_hull_meV_per_atom": 108, "magnetic_order": "antiferromagnetic"}, "run_times": {"this_property": ["Our DFT code, r²SCAN+U single point with Bader charges (20 atoms, 108 k-points, spin-polarised): 29 s on 16 vCPUs (Intel Xeon)."]}}